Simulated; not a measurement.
{"series": "Dopants on 1.56% of the B sites of BP (6.7×10²⁰ cm⁻³)", "what_changes": "the dopant", "about": "These values are gathered from the members' own records, and the series may have further members that aren't given here. A pair of members is compared in the methods that have both. The methods disagree on it if two put it in opposite orders, each by more than any stated margin, and it's otherwise too close to tell if one is within that margin. Signs are counted likewise. A percentage is null where the mean size is within the margin. Agreement between methods doesn't show that they're right.", "quantities": [{"quantity": "free electrons for each dopant, with holes negative", "methods_and_checks": ["Plane-wave PAW calculations in VASP 6.6.1 (our patched build) of ordered supercells with the undoped lattice, on r²SCAN's structures (with rVV10 in a layered host), with no spin–orbit coupling. Our own script unfolds their bands onto the host's."], "members": [{"member": "Be", "HSE06": -1.0, "r²SCAN": -1.0, "TASK": -1.0, "LAK": -1.0}, {"member": "C", "note": "In HSE06, r²SCAN, TASK and LAK its effect on the Fermi level is uncertain. In HSE06, r²SCAN, TASK and LAK it mixes so much with the band that its mass is rough.", "HSE06": 1.0, "r²SCAN": 1.0, "TASK": 1.0, "LAK": 1.0}, {"member": "Mg", "note": "In HSE06, r²SCAN, TASK and LAK its carriers are neither clearly free nor clearly bound. In HSE06, r²SCAN, TASK and LAK a band edge isn't well defined."}, {"member": "Si", "HSE06": 1.0, "r²SCAN": 1.0, "TASK": 1.0, "LAK": 1.0}, {"member": "Ge", "HSE06": 1.0, "r²SCAN": 1.0, "TASK": 1.0, "LAK": 1.0}, {"member": "Cd", "note": "In HSE06, r²SCAN, TASK and LAK its carriers are neither clearly free nor clearly bound. In HSE06, r²SCAN, TASK and LAK a band edge isn't well defined."}, {"member": "Sn", "HSE06": 1.0, "r²SCAN": 1.0, "TASK": 1.0, "LAK": 1.0}], "agreement": {"margin": 0.15, "all methods": {"on_each_member's_sign": {"agree": 5, "disagree": 0}, "on_each_pair's_order": {"agree": 4, "disagree": 0, "too_close_to_tell": 6}}, "r²SCAN against HSE06": {"on_each_member's_sign": {"agree": 5, "disagree": 0}, "on_each_pair's_order": {"agree": 4, "disagree": 0, "too_close_to_tell": 6}, "mean_difference": 0.0, "mean_absolute_difference_as_percent_of_the_mean_size": 0.0, "mean_absolute_difference_in_changes_between_members_as_percent_of_their_mean_size": 0.0}, "TASK against HSE06": {"on_each_member's_sign": {"agree": 5, "disagree": 0}, "on_each_pair's_order": {"agree": 4, "disagree": 0, "too_close_to_tell": 6}, "mean_difference": 0.0, "mean_absolute_difference_as_percent_of_the_mean_size": 0.0, "mean_absolute_difference_in_changes_between_members_as_percent_of_their_mean_size": 0.0}, "LAK against HSE06": {"on_each_member's_sign": {"agree": 5, "disagree": 0}, "on_each_pair's_order": {"agree": 4, "disagree": 0, "too_close_to_tell": 6}, "mean_difference": 0.0, "mean_absolute_difference_as_percent_of_the_mean_size": 0.0, "mean_absolute_difference_in_changes_between_members_as_percent_of_their_mean_size": 0.0}}}, {"quantity": "the change in the gap between the host's band edges, at the undoped lattice, in eV", "methods_and_checks": ["Plane-wave PAW calculations in VASP 6.6.1 (our patched build) of ordered supercells with the undoped lattice, on r²SCAN's structures (with rVV10 in a layered host), with no spin–orbit coupling. Our own script unfolds their bands onto the host's. None of these functionals has the carriers' dynamical screening, which narrows a real doped crystal's gap, and only the hybrid has part of their exchange. The gap's narrowing by carriers missed our check: for Si in β-Ga₂O₃ and Zn in GaAs, HSE06 gave only about 12% of that inferred from measurements, and the meta-GGAs about 5%. For 11 isovalent dopants in tetrahedral hosts and In₂O₃, HSE06's change of gap, with the lattice free, always had the measured sign, and a median error of 0.02 eV, or 18% (15 to 34% in the meta-GGAs). It missed our check on the differences between one host's dopants. The array's shape matters. For 147 dopants in two shapes of cell, scaled to one concentration, r²SCAN's change of gap differed by a median of 0.012 eV (28% of it), and for one in ten by over 0.04 eV, or more than its own size. The edges are the host's own, at Γ and at 0.82 of the way from Γ to X, and each is the mean of any states that the dopant splits, at one k-point of the cell. Its own states, a split-off one or another valley may lie further into the gap."], "members": [{"member": "Be", "HSE06": -0.091, "r²SCAN": -0.062, "TASK": -0.06, "LAK": -0.069}, {"member": "C", "note": "In HSE06, r²SCAN, TASK and LAK its effect on the Fermi level is uncertain. In HSE06, r²SCAN, TASK and LAK it mixes so much with the band that its mass is rough.", "HSE06": -0.085, "r²SCAN": -0.061, "TASK": -0.074, "LAK": -0.072}, {"member": "Mg", "note": "In HSE06, r²SCAN, TASK and LAK its carriers are neither clearly free nor clearly bound. In HSE06, r²SCAN, TASK and LAK a band edge isn't well defined."}, {"member": "Si", "HSE06": -0.066, "r²SCAN": -0.046, "TASK": -0.049, "LAK": -0.051}, {"member": "Ge", "HSE06": -0.072, "r²SCAN": -0.052, "TASK": -0.058, "LAK": -0.057}, {"member": "Cd", "note": "In HSE06, r²SCAN, TASK and LAK its carriers are neither clearly free nor clearly bound. In HSE06, r²SCAN, TASK and LAK a band edge isn't well defined."}, {"member": "Sn", "HSE06": -0.096, "r²SCAN": -0.074, "TASK": -0.084, "LAK": -0.085}], "agreement": {"margin": 0.01, "all methods": {"on_each_member's_sign": {"agree": 5, "disagree": 0}, "on_each_pair's_order": {"agree": 4, "disagree": 0, "too_close_to_tell": 6}}, "r²SCAN against HSE06": {"on_each_member's_sign": {"agree": 5, "disagree": 0}, "on_each_pair's_order": {"agree": 5, "disagree": 0, "too_close_to_tell": 5}, "mean_difference": 0.023, "mean_absolute_difference_as_percent_of_the_mean_size": 28.0, "mean_absolute_difference_in_changes_between_members_as_percent_of_their_mean_size": 27.8}, "TASK against HSE06": {"on_each_member's_sign": {"agree": 5, "disagree": 0}, "on_each_pair's_order": {"agree": 5, "disagree": 0, "too_close_to_tell": 5}, "mean_difference": 0.017, "mean_absolute_difference_as_percent_of_the_mean_size": 20.7, "mean_absolute_difference_in_changes_between_members_as_percent_of_their_mean_size": 57.0}, "LAK against HSE06": {"on_each_member's_sign": {"agree": 5, "disagree": 0}, "on_each_pair's_order": {"agree": 7, "disagree": 0, "too_close_to_tell": 3}, "mean_difference": 0.0152, "mean_absolute_difference_as_percent_of_the_mean_size": 18.5, "mean_absolute_difference_in_changes_between_members_as_percent_of_their_mean_size": 30.4}}}, {"quantity": "the change in the gap once the lattice is free, in eV", "methods_and_checks": ["Plane-wave PAW calculations in VASP 6.6.1 (our patched build) of ordered supercells with the undoped lattice, on r²SCAN's structures (with rVV10 in a layered host), with no spin–orbit coupling. Our own script unfolds their bands onto the host's. None of these functionals has the carriers' dynamical screening, which narrows a real doped crystal's gap, and only the hybrid has part of their exchange. The gap's narrowing by carriers missed our check: for Si in β-Ga₂O₃ and Zn in GaAs, HSE06 gave only about 12% of that inferred from measurements, and the meta-GGAs about 5%. For 11 isovalent dopants in tetrahedral hosts and In₂O₃, HSE06's change of gap, with the lattice free, always had the measured sign, and a median error of 0.02 eV, or 18% (15 to 34% in the meta-GGAs). It missed our check on the differences between one host's dopants. The array's shape matters. For 147 dopants in two shapes of cell, scaled to one concentration, r²SCAN's change of gap differed by a median of 0.012 eV (28% of it), and for one in ten by over 0.04 eV, or more than its own size. The edges are the host's own, at Γ and at 0.82 of the way from Γ to X, and each is the mean of any states that the dopant splits, at one k-point of the cell. Its own states, a split-off one or another valley may lie further into the gap. To that is added the undoped host's change of gap, in r²SCAN, under the strain that would free the doped cell."], "members": [{"member": "Be", "HSE06": -0.085, "r²SCAN": -0.056, "TASK": -0.055, "LAK": -0.063}, {"member": "C", "note": "In HSE06, r²SCAN, TASK and LAK its effect on the Fermi level is uncertain. In HSE06, r²SCAN, TASK and LAK it mixes so much with the band that its mass is rough.", "HSE06": -0.089, "r²SCAN": -0.065, "TASK": -0.079, "LAK": -0.076}, {"member": "Mg", "note": "In HSE06, r²SCAN, TASK and LAK its carriers are neither clearly free nor clearly bound. In HSE06, r²SCAN, TASK and LAK a band edge isn't well defined."}, {"member": "Si", "HSE06": -0.056, "r²SCAN": -0.036, "TASK": -0.039, "LAK": -0.041}, {"member": "Ge", "HSE06": -0.06, "r²SCAN": -0.04, "TASK": -0.046, "LAK": -0.045}, {"member": "Cd", "note": "In HSE06, r²SCAN, TASK and LAK its carriers are neither clearly free nor clearly bound. In HSE06, r²SCAN, TASK and LAK a band edge isn't well defined."}, {"member": "Sn", "HSE06": -0.075, "r²SCAN": -0.054, "TASK": -0.064, "LAK": -0.064}], "agreement": {"margin": 0.01, "all methods": {"on_each_member's_sign": {"agree": 5, "disagree": 0}, "on_each_pair's_order": {"agree": 6, "disagree": 0, "too_close_to_tell": 4}}, "r²SCAN against HSE06": {"on_each_member's_sign": {"agree": 5, "disagree": 0}, "on_each_pair's_order": {"agree": 7, "disagree": 0, "too_close_to_tell": 3}, "mean_difference": 0.0228, "mean_absolute_difference_as_percent_of_the_mean_size": 31.2, "mean_absolute_difference_in_changes_between_members_as_percent_of_their_mean_size": 24.2}, "TASK against HSE06": {"on_each_member's_sign": {"agree": 5, "disagree": 0}, "on_each_pair's_order": {"agree": 6, "disagree": 0, "too_close_to_tell": 4}, "mean_difference": 0.0164, "mean_absolute_difference_as_percent_of_the_mean_size": 22.5, "mean_absolute_difference_in_changes_between_members_as_percent_of_their_mean_size": 50.5}, "LAK against HSE06": {"on_each_member's_sign": {"agree": 5, "disagree": 0}, "on_each_pair's_order": {"agree": 7, "disagree": 0, "too_close_to_tell": 3}, "mean_difference": 0.0152, "mean_absolute_difference_as_percent_of_the_mean_size": 20.8, "mean_absolute_difference_in_changes_between_members_as_percent_of_their_mean_size": 26.4}}}, {"quantity": "the lattice's mean linear strain over the dopants' density, in Å³", "methods_and_checks": ["r²SCAN in VASP 6.6.1 (our patched build): the stress of an ordered supercell, relaxed at the undoped lattice, over the host's stiffness. Against measured lattices, for 17 dopants in Si, Ge, diamond, GaAs, GaSb and two oxides, the median error in the strain over the dopants' density was 0.25 Å³, or 9%, with every sign right, which passed our check. In those oxides, Nb's in SrTiO₃ was 1% too large, and Sn's in In₂O₃ 37% too small. It has no layered host."], "members": [{"member": "Be", "r²SCAN": 1.9}, {"member": "C", "note": "In HSE06, r²SCAN, TASK and LAK its effect on the Fermi level is uncertain. In HSE06, r²SCAN, TASK and LAK it mixes so much with the band that its mass is rough.", "r²SCAN": -1.59}, {"member": "Mg", "note": "In HSE06, r²SCAN, TASK and LAK its carriers are neither clearly free nor clearly bound. In HSE06, r²SCAN, TASK and LAK a band edge isn't well defined.", "r²SCAN": 6.21}, {"member": "Si", "r²SCAN": 3.76}, {"member": "Ge", "r²SCAN": 4.5}, {"member": "Cd", "note": "In HSE06, r²SCAN, TASK and LAK its carriers are neither clearly free nor clearly bound. In HSE06, r²SCAN, TASK and LAK a band edge isn't well defined.", "r²SCAN": 6.9}, {"member": "Sn", "r²SCAN": 7.27}]}, {"quantity": "the Fermi level's depth into the conduction band, in eV", "methods_and_checks": ["Plane-wave PAW calculations in VASP 6.6.1 (our patched build) of ordered supercells with the undoped lattice, on r²SCAN's structures (with rVV10 in a layered host), with no spin–orbit coupling. Our own script unfolds their bands onto the host's. The rise of the absorption edge, or of the Fermi level over the valence edge, missed our check: for 10 donors in oxides and GaN, HSE06's was always above the measured one, by a median of 0.24 eV, or 82%, and the meta-GGAs' by 0.23 to 0.29 eV. It had the right order in 39 of the 41 pairs of one lab's samples that differ by over 0.05 eV. Between two shapes of cell, for 120 donors and acceptors in r²SCAN, the dopant's effect on the Fermi level differed by a median of 0.006 eV (2% of its depth), and for one in ten by over 0.04 eV (9%). Its effect on the mass differed by under 4% of the mass for nine in ten."], "members": [{"member": "C", "note": "In HSE06, r²SCAN, TASK and LAK its effect on the Fermi level is uncertain. In HSE06, r²SCAN, TASK and LAK it mixes so much with the band that its mass is rough.", "r²SCAN": 0.151, "TASK": 0.151, "LAK": 0.141}, {"member": "Si", "r²SCAN": 0.19, "TASK": 0.197, "LAK": 0.184}, {"member": "Ge", "r²SCAN": 0.176, "TASK": 0.178, "LAK": 0.168}, {"member": "Sn", "r²SCAN": 0.174, "TASK": 0.172, "LAK": 0.165}]}, {"quantity": "the electrons' optical mass, in free electron masses", "methods_and_checks": ["Plane-wave PAW calculations in VASP 6.6.1 (our patched build) of ordered supercells with the undoped lattice, on r²SCAN's structures (with rVV10 in a layered host), with no spin–orbit coupling. Our own script unfolds their bands onto the host's. The masses missed our check against measured plasma energies: for 10 pairs of host and dopant, HSE06's median error was 32%, and the meta-GGAs' 19 to 34%. In HSE06, Mo in In₂O₃ got no mass, and counts as a miss. P in Ge was within 1%, Sn in In₂O₃ about 10% too light, C in GaAs 45% too heavy, and Nb in SrTiO₃ 65% too light. Two labs' masses for Al in ZnO themselves differ by a factor of 1.8. Between two shapes of cell, for 120 donors and acceptors in r²SCAN, the dopant's effect on the Fermi level differed by a median of 0.006 eV (2% of its depth), and for one in ten by over 0.04 eV (9%). Its effect on the mass differed by under 4% of the mass for nine in ten."], "members": [{"member": "C", "note": "In HSE06, r²SCAN, TASK and LAK its effect on the Fermi level is uncertain. In HSE06, r²SCAN, TASK and LAK it mixes so much with the band that its mass is rough.", "HSE06": 0.362, "r²SCAN": 0.376, "TASK": 0.35, "LAK": 0.378}, {"member": "Si", "HSE06": 0.371, "r²SCAN": 0.379, "TASK": 0.354, "LAK": 0.381}, {"member": "Ge", "HSE06": 0.365, "r²SCAN": 0.374, "TASK": 0.348, "LAK": 0.374}, {"member": "Sn", "HSE06": 0.367, "r²SCAN": 0.376, "TASK": 0.349, "LAK": 0.377}], "agreement": {"margin": 0.03, "all methods": {"on_each_member's_sign": {"agree": 4, "disagree": 0}, "on_each_pair's_order": {"agree": 0, "disagree": 0, "too_close_to_tell": 6}}, "r²SCAN against HSE06": {"on_each_member's_sign": {"agree": 4, "disagree": 0}, "on_each_pair's_order": {"agree": 0, "disagree": 0, "too_close_to_tell": 6}, "mean_difference": 0.01, "mean_absolute_difference_as_percent_of_the_mean_size": 2.7, "mean_absolute_difference_in_changes_between_members_as_percent_of_their_mean_size": null}, "TASK against HSE06": {"on_each_member's_sign": {"agree": 4, "disagree": 0}, "on_each_pair's_order": {"agree": 0, "disagree": 0, "too_close_to_tell": 6}, "mean_difference": -0.016, "mean_absolute_difference_as_percent_of_the_mean_size": 4.4, "mean_absolute_difference_in_changes_between_members_as_percent_of_their_mean_size": null}, "LAK against HSE06": {"on_each_member's_sign": {"agree": 4, "disagree": 0}, "on_each_pair's_order": {"agree": 0, "disagree": 0, "too_close_to_tell": 6}, "mean_difference": 0.0113, "mean_absolute_difference_as_percent_of_the_mean_size": 3.1, "mean_absolute_difference_in_changes_between_members_as_percent_of_their_mean_size": null}}}, {"quantity": "the electrons' optical mass over that of the undoped host's rigid bands with as many, less one, in %", "methods_and_checks": ["Plane-wave PAW calculations in VASP 6.6.1 (our patched build) of ordered supercells with the undoped lattice, on r²SCAN's structures (with rVV10 in a layered host), with no spin–orbit coupling. Our own script unfolds their bands onto the host's. Between two shapes of cell, for 120 donors and acceptors in r²SCAN, the dopant's effect on the Fermi level differed by a median of 0.006 eV (2% of its depth), and for one in ten by over 0.04 eV (9%). Its effect on the mass differed by under 4% of the mass for nine in ten."], "members": [{"member": "C", "note": "In HSE06, r²SCAN, TASK and LAK its effect on the Fermi level is uncertain. In HSE06, r²SCAN, TASK and LAK it mixes so much with the band that its mass is rough.", "HSE06": -2.0, "r²SCAN": 0.0, "TASK": 0.0, "LAK": 1.0}, {"member": "Si", "HSE06": 1.0, "r²SCAN": 1.0, "TASK": 1.0, "LAK": 1.0}, {"member": "Ge", "HSE06": -1.0, "r²SCAN": 0.0, "TASK": -1.0, "LAK": 0.0}, {"member": "Sn", "HSE06": 0.0, "r²SCAN": 1.0, "TASK": 0.0, "LAK": 0.0}], "agreement": {"margin": 8.0, "all methods": {"on_each_member's_sign": {"agree": 0, "disagree": 0, "too_close_to_tell": 4}, "on_each_pair's_order": {"agree": 0, "disagree": 0, "too_close_to_tell": 6}}, "r²SCAN against HSE06": {"on_each_member's_sign": {"agree": 0, "disagree": 0, "too_close_to_tell": 4}, "on_each_pair's_order": {"agree": 0, "disagree": 0, "too_close_to_tell": 6}, "mean_difference": 1.0, "mean_absolute_difference_as_percent_of_the_mean_size": null, "mean_absolute_difference_in_changes_between_members_as_percent_of_their_mean_size": null}, "TASK against HSE06": {"on_each_member's_sign": {"agree": 0, "disagree": 0, "too_close_to_tell": 4}, "on_each_pair's_order": {"agree": 0, "disagree": 0, "too_close_to_tell": 6}, "mean_difference": 0.5, "mean_absolute_difference_as_percent_of_the_mean_size": null, "mean_absolute_difference_in_changes_between_members_as_percent_of_their_mean_size": null}, "LAK against HSE06": {"on_each_member's_sign": {"agree": 0, "disagree": 0, "too_close_to_tell": 4}, "on_each_pair's_order": {"agree": 0, "disagree": 0, "too_close_to_tell": 6}, "mean_difference": 1.0, "mean_absolute_difference_as_percent_of_the_mean_size": null, "mean_absolute_difference_in_changes_between_members_as_percent_of_their_mean_size": null}}}, {"quantity": "the scattering potential for electrons, in eV Å³", "methods_and_checks": ["Plane-wave PAW calculations in VASP 6.6.1 (our patched build) of ordered supercells with the undoped lattice, on r²SCAN's structures (with rVV10 in a layered host), with no spin–orbit coupling. Our own script unfolds their bands onto the host's. The array folds host states near the conduction edge onto each other, and the dopant's self-consistent potential mixes them. The scattering potential is the root-mean-square matrix element between those that first become nearly level, about 0.04 eV from the edge and 0.69 Å⁻¹ apart, times the cell's volume. Where a second band is nearly level at the same wavevector, the mean includes the element with it too, which may be zero by symmetry. In the Born approximation the rate of scattering between them goes as its square. It isn't a mobility, and says nothing of scattering between other states. It's left out where the dopant mixes them strongly with further levels. It hasn't been checked against measurements."], "members": [{"member": "C", "note": "In HSE06, r²SCAN, TASK and LAK its effect on the Fermi level is uncertain. In HSE06, r²SCAN, TASK and LAK it mixes so much with the band that its mass is rough.", "HSE06": 79.0, "r²SCAN": 64.0, "TASK": 76.0, "LAK": 71.0}, {"member": "Si", "HSE06": 17.0, "r²SCAN": 13.0, "TASK": 15.0, "LAK": 13.0}, {"member": "Ge", "HSE06": 10.0, "r²SCAN": 9.0, "TASK": 10.0, "LAK": 10.0}, {"member": "Sn", "HSE06": 8.0, "r²SCAN": 5.0, "TASK": 3.0, "LAK": 3.0}], "agreement": {"margin": 10.0, "all methods": {"on_each_member's_sign": {"agree": 2, "disagree": 0, "too_close_to_tell": 2}, "on_each_pair's_order": {"agree": 3, "disagree": 0, "too_close_to_tell": 3}}, "r²SCAN against HSE06": {"on_each_member's_sign": {"agree": 2, "disagree": 0, "too_close_to_tell": 2}, "on_each_pair's_order": {"agree": 3, "disagree": 0, "too_close_to_tell": 3}, "mean_difference": -5.75, "mean_absolute_difference_as_percent_of_the_mean_size": 20.2, "mean_absolute_difference_in_changes_between_members_as_percent_of_their_mean_size": 19.5}, "TASK against HSE06": {"on_each_member's_sign": {"agree": 2, "disagree": 0, "too_close_to_tell": 2}, "on_each_pair's_order": {"agree": 3, "disagree": 0, "too_close_to_tell": 3}, "mean_difference": -2.5, "mean_absolute_difference_as_percent_of_the_mean_size": 8.8, "mean_absolute_difference_in_changes_between_members_as_percent_of_their_mean_size": 7.3}, "LAK against HSE06": {"on_each_member's_sign": {"agree": 2, "disagree": 0, "too_close_to_tell": 2}, "on_each_pair's_order": {"agree": 3, "disagree": 0, "too_close_to_tell": 3}, "mean_difference": -4.25, "mean_absolute_difference_as_percent_of_the_mean_size": 14.9, "mean_absolute_difference_in_changes_between_members_as_percent_of_their_mean_size": 11.4}}}]}